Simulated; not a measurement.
{"formula": "CrFeCoGe", "space_group": "Imm2", "property": "surface energy and work function", "of": {"face": "(0 1 1)", "terminations": ["half a plane of Fe, with Ge at 0.85 Å beneath it as cut", "half a plane of Fe, with Cr at 0.78 Å beneath it as cut"]}, "method": {"name": "r²SCAN on a slab", "program": "dft", "known_error": "In our r²SCAN tests on four faces of Fe and Ni, work functions were 0.25 to 1.0 eV too low, and Fe's mean surface energy matched measurement; other magnets' are untested."}, "notes": ["Those differ slightly, which adds to the error of any difference between the runs, and can by itself fail a check.", "The slab was started in the crystal's magnetic order, and no other was tried at the face.", "The surface stress is rough: in our test on one face of a metal, it went from 0.8 to 1.9 N/m with the mesh and the thickness.", "The moments are sizes, for each element's outermost atoms, however deep those lie. Each is within a sphere whose radius is about 0.4 of its atom's shortest bond, so a change in that bond at the face changes the value by that alone.", "The cut leaves half of one plane on each side, and a face that ends in a whole plane can have very different values.", "The cut breaks 14.0 Cr–Fe (2.44 to 2.54 Å), 14.0 Cr–Ge (2.78 Å), 14.0 Fe–Co (2.78 Å), 14.0 Fe–Ge (2.46 to 2.51 Å), 7.0 Co–Ge (2.47 Å) and 7.0 Cr–Co (2.48 Å) bonds per nm², for the two new faces together.", "The slab's two sides differ, so its energy and stress are their means, and any pair of numbers is in the order of the terminations.", "The slab is bare and stoichiometric. A learned potential (PET-OMat) chose its cut and starting positions, from which r²SCAN relaxed it, with its middle held. A reconstruction may have been missed, and no other thickness was tried.", "The remaining notes are on the crystal's structure and ground state.", "r²SCAN puts the magnetic metals Cr, Fe and Co too low in energy beside many of their compounds, so one that has been made can seem unstable, most of all where that element is among its competing phases.", "r²SCAN can give a metal moments that are too large, or that the real one lacks, and can choose the wrong order."], "caution": "Some of these results are doubtful; see the notes after them.", "values": {"mean_surface_energy_J_per_m2": 2.13, "work_function_eV": [3.84, 4.29], "mean_tensile_surface_stress_averaged_over_directions_N_per_m": 1.7, "outer_atoms_move_out_from_slab_middle_A": [{"Fe": -0.2}, {"Fe": -0.13}], "moment_within_spheres_of_topmost_atoms_μB": [{"Fe": 2.76, "Co": {"least": 0.99, "greatest": 1.35}, "Cr": {"least": 2.08, "greatest": 2.51}}, {"Fe": 2.92, "Co": {"least": 1.02, "greatest": 1.43}, "Cr": {"least": 3.17, "greatest": 3.48}}], "their_moment_within_spheres_in_the_crystal_μB": [{"Fe": 1.6, "Co": 1.16, "Cr": 2.34}, {"Fe": 1.6, "Co": 1.16, "Cr": 2.34}]}, "structure": {"cell": {"a": 3.927, "b": 3.932, "c": 6.109}, "sites": [["Cr", "2a", 0, 0, 0], ["Fe", "2b", 0, 0.5, 0.2629], ["Co", "2b", 0, 0.5, 0.7514], ["Ge", "2a", 0, 0, 0.5062]], "relaxed_in": "r²SCAN", "starting_structure": "a calculated one from the Materials Cloud three-dimensional crystals database, as copied in the data set Massive Atomic Diversity", "slab": {"atoms": 32, "thickness_A": 13.2, "surface_cell": {"a": 3.93, "b": 7.27, "gamma": 90.0}}}, "ground_state": {"method": "r²SCAN", "program": "dft", "energy_above_hull_meV_per_atom": 166, "magnetic_order": "antiferromagnetic"}, "notes_on_the_results": {"notes": ["Another cut of this face gives 2.32 J/m², as the mean of its two sides.", "Another cut of this face, which the learned potential puts about as low or lower, wasn't calculated to the end or failed a check.", "The remaining notes are on the crystal's structure and ground state.", "The crystal's relaxation began in space group F-43m with 4 atoms in the primitive cell, and didn't keep that symmetry.", "Against the structure on which the magnetic orders were first compared, the lowest one's relaxation strains the crystal by up to 7.4% and shifts atoms by up to 0.04 Å."]}, "run_times": {"this_property": ["The learned potential PET-OMat, first guess at the structure, which DFT may not use (8 atoms): 9 s on 4 vCPUs (AMD EPYC).", "The learned potential PET-OMat, screening and relaxations of candidate slabs, 4 runs (at most 96 atoms): from 23 s (1 face) to 1.7 min (13 faces) on 16 vCPUs, summing to 3.7 min.", "r²SCAN relaxation in a fixed cell, 3 runs (spin-polarised, cell with vacuum): from 2.5 min (32 atoms, 50 k-points, 6 steps) to 6.1 min (32 atoms, 50 k-points, 8 steps) on 16 vCPUs (AMD EPYC), summing to 11 min.", "r²SCAN single point, 8 runs (spin-polarised): from 27 s (8 atoms, 2,142 k-points) to 4.1 min (32 atoms, 112 k-points, cell with vacuum) on 16 vCPUs (AMD EPYC), summing to 19 min.", "r²SCAN relaxation in a fixed cell, with its SCF unconverged, 3 runs (spin-polarised, cell with vacuum): from 21 min (32 atoms, 50 k-points) to 2.6 h (64 atoms, 25 k-points) on 16 vCPUs (AMD EPYC), summing to 4.5 h.", "r²SCAN relaxation in a fixed cell, out of memory (64 atoms, 25 k-points, spin-polarised, cell with vacuum): 9 s on 32 vCPUs (AMD EPYC).", "r²SCAN relaxation in a fixed cell (32 atoms, 50 k-points, spin-polarised, cell with vacuum, 6 steps): 65 min on 32 vCPUs (AMD EPYC).", "r²SCAN relaxation in a fixed cell (32 atoms, 50 k-points, spin-polarised, cell with vacuum, 10 steps): 54 min on 16 vCPUs (AMD EPYC).", "Together these used 130 vCPU-hours.", "These runs were for 6 cuts of its faces together."]}}